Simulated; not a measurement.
{"material": "amorphous In₇₂Ge₂₈ oxide", "family": "amorphous oxide semiconductors", "design": {"base": "In", "second": "Ge", "second_percent": 28, "third": null, "third_percent": 0, "fourth": null, "fourth_percent": 0}, "nominal_atomic_percent": {"Ge": 10.61, "In": 27.27, "O": 62.12}, "method": "One cell of this glass, which learned potentials quenched from the melt and DFT then relaxed. One cell's values scatter about the glass's. Springs kept the hot anions from pairing. So fast a quench leaves more disorder than a real glass has, and the composition may really crystallise or unmix. VASP then calculated the cells in r²SCAN+rVV10 at one k-point, without spin. A cell counts as relaxed if no force is over 0.15 eV/Å. A learned potential proposes how the ions follow a strain or a field, and directions in which it slides are pinned. That can leave one cell's modulus a fifth too high. The moduli are Voigt's averages, an upper bound. Neighbours are counted within 1.32 times the cation's usual distance to its three nearest anions, and their means are over the cations. The mean bond length averages each kind of bond's median. The formation energy is from the elements' crystals and molecules, whose runs had their own cutoff and k-meshes, with no correction. The electrons' responses are plain r²SCAN's. ε∞ is from our DFT code, by perturbation theory on a 3×3×3 mesh, with the cells as VASP had relaxed them. The ions' part of κ is VASP's, with Born charges from a finite field at one k-point. The spectrum is VASP's, of independent electrons on a 3×3×3 mesh, with the empty bands raised by HSE06's shift. Tauc's line is fitted where α is 30,000 to 200,000 per cm, and no gap is given where it ends well below the cells' lowest transitions. The index is at 633 nm, from our DFT code's ε∞, with that spectrum's dispersion.", "check_against_measurements": {"summary": "Against measurements on dense films and bulk glasses of oxides and oxynitrides, this method's mean error, and its root-mean-square error in a change, were: density 1% low and 5% (45 cases); Young's modulus 18% low and 21% (29 cases); index 1% high and 3% (34 cases); dielectric constant κ 3% low and 37% (76 cases); Tauc gap 13% low and 23% (31 cases, and 1 with no value). Over amorphous materials of all sorts, they were 1% high and 2% for 50 bond lengths, and 1% high and 13% for 53 coordination numbers. No formation energy or thermal conductivity was compared. Those cases had ε∞ from VASP's finite field at one k-point, so the index and κ with our DFT code's ε∞ haven't been compared with measurements.", "properties": {"density": {"bar": "met", "least_change_taken_as_resolved": "12%"}, "Young's modulus": {"bar": "missed, with an error in a change of 21% (23% among films), against a bar of 11% and 64% for predicting no change", "least_change_taken_as_resolved": "26%"}, "refractive index": {"bar": "missed, with an error in a change of 4.1% among films, against a bar of 3.5% and 19% for predicting no change", "least_change_taken_as_resolved": "7%"}, "dielectric constant κ": {"bar": "missed, with an error in a change of 37% (45% among films), against a bar of 15% and 90% for predicting no change", "least_change_taken_as_resolved": "57%"}, "mean bond length": {"bar": "missed, with an error in a change of 2.7% among films, against a bar of 2% and 22% for predicting no change", "least_change_taken_as_resolved": "4%"}, "mean coordination number": {"bar": "missed, with an error in a change of 13% (15% among films), against a bar of 10% and 69% for predicting no change", "least_change_taken_as_resolved": "17%"}}}, "atoms_in_the_cell": {"Ge": 11, "In": 28, "O": 64}, "density_g_per_cm3": 5.949, "youngs_modulus_gpa": 79.807, "mean_coordination": 5.231, "mean_bond_length_angstrom": 2.064, "formation_energy_ev_per_atom": -1.745, "static_dielectric_constant": 12.79, "refractive_index": 2.028, "bulk_modulus_gpa": 88.305, "shear_modulus_gpa": 29.572, "electronic_dielectric_constant": 3.923, "hse06_gap_between_levels_at_gamma_ev": 2.645, "failures": [], "structure_from_the_learned_potential": {"cubic_cell_side_angstrom": 11.244, "positions_angstrom": {"Ge": [[0.544, 2.985, 7.301], [2.991, 6.724, 7.12], [2.496, 10.753, 9.315], [5.168, 10.972, 3.674], [2.156, 0.718, 6.123], [6.814, 0.025, 8.477], [3.271, 7.894, 1.139], [0.462, 3.153, 10.536], [6.443, 3.288, 9.271], [6.172, 5.581, 0.097], [6.039, 4.747, 4.754]], "In": [[9.523, 8.747, 0.268], [9.098, 2.72, 4.003], [10.772, 5.726, 8.036], [6.63, 8.187, 5.456], [8.495, 5.69, 2.846], [10.422, 11.236, 9.031], [8.674, 11.017, 5.931], [8.912, 2.807, 7.59], [7.913, 0.071, 1.898], [8.489, 2.939, 0.347], [5.754, 2.447, 2.37], [6.065, 8.305, 1.993], [3.268, 5.211, 9.719], [2.988, 3.59, 5.691], [3.507, 4.94, 2.338], [0.608, 3.56, 2.769], [10.934, 0.711, 1.17], [3.572, 0.047, 1.272], [9.015, 8.433, 7.844], [0.387, 6.775, 1.416], [9.261, 8.858, 3.445], [4.038, 2.51, 10.718], [1.211, 9.991, 3.174], [0.587, 9.0, 6.21], [6.759, 5.91, 7.728], [5.268, 8.421, 9.344], [5.817, 1.756, 6.304], [1.305, 8.028, 9.524]], "O": [[3.487, 10.79, 3.355], [7.822, 9.268, 1.439], [8.282, 3.112, 9.556], [3.919, 2.181, 1.512], [10.648, 3.489, 0.675], [10.457, 9.936, 1.779], [9.018, 0.843, 0.332], [2.517, 8.331, 6.714], [2.506, 3.643, 3.665], [6.68, 8.068, 7.706], [2.136, 3.588, 7.633], [1.508, 10.642, 5.22], [1.567, 0.124, 1.702], [8.805, 6.349, 7.949], [3.711, 1.43, 5.917], [6.228, 2.67, 11.034], [5.864, 1.228, 4.257], [7.814, 2.301, 2.313], [3.285, 9.18, 9.261], [2.709, 7.033, 10.946], [2.02, 0.277, 7.829], [1.769, 8.295, 1.948], [7.411, 7.39, 3.47], [8.594, 10.832, 3.826], [11.122, 7.776, 7.815], [10.714, 1.702, 7.809], [10.295, 10.226, 7.075], [5.958, 6.219, 5.724], [9.254, 9.507, 9.631], [4.584, 3.634, 9.085], [10.522, 4.106, 6.658], [6.045, 7.347, 11.198], [8.358, 1.872, 5.751], [6.554, 10.927, 6.705], [8.565, 8.801, 5.716], [5.405, 4.462, 3.112], [0.32, 1.391, 10.439], [1.821, 6.188, 8.463], [6.969, 3.79, 7.516], [1.523, 5.182, 1.76], [5.777, 0.117, 1.987], [3.039, 5.69, 5.765], [4.313, 9.281, 0.903], [3.377, 0.526, 10.425], [5.111, 3.608, 5.667], [7.721, 4.437, 4.453], [10.999, 7.354, 10.779], [11.123, 3.976, 9.119], [4.539, 4.91, 0.369], [6.202, 10.228, 9.679], [10.089, 4.487, 3.379], [1.116, 2.124, 5.755], [6.597, 5.16, 9.703], [11.213, 8.679, 4.254], [5.759, 9.361, 3.992], [9.723, 7.229, 2.024], [4.404, 6.596, 8.319], [7.537, 4.993, 1.065], [4.278, 6.976, 2.261], [10.766, 1.79, 3.025], [2.163, 3.621, 10.702], [5.942, 1.588, 8.461], [8.464, 0.568, 8.285], [0.911, 10.099, 9.806]]}}, "structure_relaxed_by_dft": {"cubic_cell_side_angstrom": 11.204, "positions_angstrom": {"Ge": [[0.557, 2.97, 7.271], [2.983, 6.723, 7.067], [2.476, 10.718, 9.282], [5.157, 10.969, 3.679], [2.166, 0.703, 6.085], [6.778, 0.007, 8.46], [3.254, 7.855, 1.127], [0.461, 3.157, 10.492], [6.418, 3.262, 9.242], [6.156, 5.548, 0.108], [6.017, 4.754, 4.731]], "In": [[9.474, 8.703, 0.271], [9.073, 2.698, 4.007], [10.733, 5.71, 7.977], [6.589, 8.194, 5.466], [8.468, 5.662, 2.864], [10.373, 11.202, 9.01], [8.644, 10.979, 5.925], [8.887, 2.822, 7.566], [7.909, 0.073, 1.892], [8.48, 2.937, 0.35], [5.756, 2.458, 2.315], [6.04, 8.274, 2.005], [3.249, 5.188, 9.65], [2.987, 3.575, 5.675], [3.496, 4.905, 2.314], [0.619, 3.532, 2.779], [10.912, 0.704, 1.151], [3.58, 0.044, 1.269], [8.968, 8.397, 7.825], [0.366, 6.728, 1.418], [9.217, 8.814, 3.453], [4.015, 2.505, 10.679], [1.194, 9.942, 3.15], [0.574, 8.976, 6.182], [6.709, 5.888, 7.703], [5.24, 8.388, 9.348], [5.843, 1.785, 6.284], [1.285, 7.995, 9.495]], "O": [[3.474, 10.77, 3.364], [7.786, 9.236, 1.442], [8.254, 3.085, 9.527], [3.889, 2.184, 1.515], [10.613, 3.493, 0.677], [10.408, 9.901, 1.777], [8.999, 0.837, 0.302], [2.518, 8.334, 6.656], [2.513, 3.623, 3.655], [6.654, 8.061, 7.702], [2.151, 3.562, 7.636], [1.472, 10.612, 5.175], [1.574, 0.093, 1.658], [8.759, 6.303, 7.909], [3.734, 1.399, 5.913], [6.204, 2.661, 11.031], [5.866, 1.269, 4.236], [7.816, 2.295, 2.307], [3.261, 9.141, 9.214], [2.709, 6.994, 10.885], [1.974, 0.265, 7.791], [1.744, 8.26, 1.922], [7.37, 7.352, 3.479], [8.568, 10.8, 3.827], [11.072, 7.755, 7.782], [10.671, 1.694, 7.774], [10.264, 10.198, 7.058], [5.922, 6.224, 5.706], [9.204, 9.469, 9.603], [4.567, 3.62, 9.04], [10.503, 4.095, 6.599], [6.037, 7.317, 11.169], [8.305, 1.867, 5.746], [6.52, 10.869, 6.682], [8.543, 8.757, 5.699], [5.407, 4.464, 3.08], [0.336, 1.394, 10.386], [1.806, 6.172, 8.404], [6.936, 3.763, 7.478], [1.515, 5.151, 1.754], [5.764, 0.129, 1.974], [3.002, 5.675, 5.717], [4.302, 9.242, 0.88], [3.374, 0.528, 10.381], [5.088, 3.617, 5.65], [7.701, 4.417, 4.463], [10.943, 7.307, 10.736], [11.065, 3.976, 9.076], [4.517, 4.884, 0.363], [6.157, 10.196, 9.685], [10.073, 4.467, 3.391], [1.137, 2.127, 5.72], [6.577, 5.129, 9.669], [11.174, 8.604, 4.232], [5.749, 9.35, 3.98], [9.67, 7.192, 2.017], [4.394, 6.576, 8.273], [7.529, 4.963, 1.069], [4.257, 6.946, 2.265], [10.732, 1.765, 3.011], [2.155, 3.625, 10.666], [5.907, 1.574, 8.446], [8.428, 0.565, 8.256], [0.89, 10.065, 9.789]]}}, "run_times": ["r²SCAN response to a field in our DFT code, 4 runs (103 atoms): 28 to 37 s each on one H100."]}